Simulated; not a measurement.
{"formula": "Ti4Cu2O", "space_group": "Fd-3m", "property": "orbital make-up of the electronic states", "method": {"name": "r²SCAN, with Löwdin's projections of the states", "program": "our DFT code", "known_error": "In our tests on 61 crystals, our DFT code and VASP agreed within 0.05 eV on a centre and 1 point on a share nine times in ten, but another choice of orbitals often changes a share by 10 to 60% of itself, and typically moves a centre by 0.1 eV, or by 0.3 for an early metal's d and 0.7 for a metal's p."}, "notes": ["Our DFT code projects the states on free atoms' orbitals, made orthogonal by Löwdin's method, and our own script averages over energy, so counts and shares are approximate.", "A shell's centre is the mean energy of the middle 80% of its filled states, over all its element's atoms, and its marks are the means around their 10% and 90% points. Its count includes its share of the bonds, so a formally empty shell has one too.", "What a shell has below the lowest energy that is counted, as in the 2s bands of N, O and F, is left out, so its count can be short.", "Energies are from the Fermi level, and states are counted down to −12 eV. A shell may have gaps between its marks, so its centre is a mean and needn't be a level. Weight in a distant band can pull a mark far out, and the centre too.", "Densities of states are of both spins, and are converged to about 5%, except beside narrow peaks and in dips. Those at the Fermi level are averaged over about 0.1 eV, so beside a steep edge they take in its tail.", "The rest of the states lies in shells that aren't named, such as most elements' outer s, or in no orbital, as between the atoms. Most metals' empty p shells aren't projected on, so their neighbours' counts and shares take in part of that weight.", "The remaining notes are on the crystal's structure and ground state.", "r²SCAN can give a metal moments that are too large, or that the real one lacks, and can choose the wrong order."], "caution": "The crystal's structure or ground state is in some doubt; see the notes after the results.", "structure": {"origin_choice": 2, "cell": {"a": 11.391}, "sites": [["Ti", "16c", 0, 0, 0], ["Ti", "48f", 0.4417, 0.125, 0.125], ["Cu", "32e", 0.2089, 0.2089, 0.2089], ["O", "16d", 0.5, 0.5, 0.5]], "relaxed_in": "r²SCAN", "starting_structure": "a measured one from the Crystallography Open Database"}, "values": {"filled_shells": {"Ti 3d": {"electrons_per_atom": 2.9, "centre_eV": -1.83, "lower_mark_eV": -5.5, "upper_mark_eV": -0.4}, "Cu 3d": {"electrons_per_atom": 9.6, "centre_eV": -3.88, "lower_mark_eV": -4.6, "upper_mark_eV": -3.1}, "O 2p": {"electrons_per_atom": 4.9, "centre_eV": -7.42, "lower_mark_eV": -8.1, "upper_mark_eV": -6.2}}, "states_at_the_fermi_level_per_eV_per_atom": 0.57, "mean_states_per_eV_per_atom_in_ranges_from_the_fermi_level": {"−1.5 to 0 eV": 0.73, "−0.3 to 0 eV": 0.48, "0 to 0.3 eV": 0.62, "0 to 1.5 eV": 0.8}, "shares_at_the_fermi_level_percent": {"Ti 3d": 83, "Cu 3d": 6, "O 2p": 1, "the rest": 10}, "states_at_the_fermi_level_per_eV_per_atom_of_its_element": {"Ti 3d": 0.82, "Cu 3d": 0.13, "O 2p": 0.031}}, "ground_state": {"method": "r²SCAN", "program": "our DFT code", "energy_above_hull_meV_per_atom": 0, "magnetic_order": "ferromagnetic", "kind_of_order_is_decided_in_this_method": false}, "notes_on_the_results": {"notes": ["Within 1.5 eV of the Fermi level the density of states, per eV and atom and averaged over about 0.1 eV, is highest (1.03) at −0.80 eV. It stays above half of that from −2.12 to −0.28 eV. Within 1.5 eV of the Fermi level it is lowest (0.44) at −0.20 eV.", "The remaining notes are on the crystal's structure and ground state.", "The magnetic order is undecided, since the lowest states are too close to rank with confidence."]}, "run_times": {"this_property": ["Our DFT code, r²SCAN single point with density of states (28 atoms, 6×6×6 k-mesh, 10×10×10 k-mesh for the density of states, spin-polarised): 42 s on 16 vCPUs (AMD EPYC)."]}}